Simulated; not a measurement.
{"formula": "YNb2Ru2", "space_group": "I4/mmm", "property": "Bader charges", "method": {"name": "r²SCAN, with Bader's analysis of the density", "program": "our DFT code", "known_error": "In our tests on over 100 crystals, our DFT code's and VASP's mean charges of an element differed by 0.01 e in the median, and by about 0.3 e at most, in perchlorates, where our DFT code's match a calculation with all the electrons."}, "notes": ["A Bader charge is not an oxidation state: in a salt it's usually smaller, and in an alloy it also counts how the atoms share the space.", "Our own script averages the atoms' charges, and gives any maximum of the density on a bond between two like atoms of a non-metal or metalloid to those atoms.", "Electrons between the atoms, as in an electride, count as an atom's unless the density has a maximum there."], "structure": {"cell": {"a": 4.373, "c": 10.474}, "sites": [["Y", "2a", 0, 0, 0], ["Nb", "4d", 0, 0.5, 0.25], ["Ru", "4e", 0, 0, 0.3792]], "relaxed_in": "r²SCAN", "starting_structure": "a calculated one from the Alexandria database"}, "values": {"mean_charges_e": {"Y": 1.7, "Nb": 0.84, "Ru": -1.69}, "mean_basin_volumes_Å3": {"Y": 16.4, "Nb": 16.6, "Ru": 25.3}}, "ground_state": {"method": "r²SCAN", "program": "our DFT code", "energy_above_hull_meV_per_atom": 56, "magnetic_order": "none"}, "run_times": {"this_property": ["Our DFT code, r²SCAN single point with Bader charges (5 atoms, 864 k-points): 27 s on 4 vCPUs (Intel Xeon)."]}}